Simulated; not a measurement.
{"formula": "Mg2CrTaO6", "space_group": "P2_1/m", "property": "band gap", "method": {"name": "HSE06, without phonons or spin–orbit coupling, but for the values that name the coupling", "program": "dft", "known_error": "In our tests on 44 magnetic insulators of 3d metals, HSE06 missed the measured gap, mostly an edge of absorption, by 0.7 eV on average, and was usually too wide."}, "notes": ["Whether the gap is direct is judged in the zone of the magnetic cell, which is twice as large as the crystal's primitive cell and folds its bands.", "Excitations within a partly filled d shell can absorb light far below this gap.", "That is with the moments along c, and is only an estimate, since a magnet's band edges may be other states in the two methods.", "The remaining notes are on the crystal's structure and ground state.", "r²SCAN+U can choose the wrong magnetic order, or give one to a crystal that really has none."], "values": {"band_gap_eV": 3.94, "gap_type": "direct", "least_direct_gap_eV": 3.94, "band_gap_with_spin_orbit_eV": 3.92, "sizes_of_the_largest_moments_within_atomic_spheres_μB": {"Cr": 2.46}}, "structure": {"cell": {"a": 5.109, "b": 7.505, "c": 5.321, "beta": 90.26}, "sites": [["Mg", "2e", 0.0126, 0.25, 0.4315], ["Mg", "2e", 0.4978, 0.25, 0.9592], ["Cr", "2a", 0, 0, 0], ["Ta", "2d", 0.5, 0, 0.5], ["O", "2e", 0.6313, 0.25, 0.5623], ["O", "2e", 0.8724, 0.25, 0.069], ["O", "4f", 0.1825, 0.067, 0.6822], ["O", "4f", 0.3227, 0.0675, 0.1876]], "relaxed_in": "r²SCAN+U (U = 1 eV on Cr)", "starting_structure": "a calculated one from the Alexandria database"}, "ground_state": {"method": "r²SCAN+U", "program": "dft", "energy_above_hull_meV_per_atom": 101, "band_gap_eV": 2.54, "band_gap_with_spin_orbit_eV": 2.52, "magnetic_order": "antiferromagnetic"}, "notes_on_the_results": {"notes": ["The gap with spin–orbit coupling is HSE06's, less the 0.02 eV that the coupling takes from the gap in r²SCAN+U on this structure."]}, "run_times": {"this_property": ["HSE06 single point with band energies (40 atoms, 16 k-points, bands at 4 k-points, spin-polarised): 81 s on 16 vCPUs (AMD EPYC)."]}}